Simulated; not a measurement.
{"formula": "BaGeO3", "space_group": "P2_12_12_1", "property": "point defect", "of": {"defect": "Sb on Ge's site"}, "method": {"name": "HSE06 supercell at one k-point, with the atoms held where r²SCAN left them after a search in PBEsol, and corrected for its size", "program": "VASP 6.6.1, with our DFT code for the band gap and the permittivities, and pydefect 0.10.1 for the correction", "known_error": "Twenty donors' levels were 0.13 eV from measured ones on average, but the eight deeper than 0.1 eV were 0.3 off and the worst 1.2."}, "notes": ["Charges from +1 to −1 were calculated, in a supercell of 80 atoms whose images lie 10.9 Å apart. There, at one mean-value k-point, away from Γ, VASP relaxed nine defect structures with PBEsol, and then, with r²SCAN, the best at each charge that the defect held. A relaxation stops, often at its first step in the second functional, once it is predicted to gain under 4 meV more in the first or 8 meV in the second, and that gain is counted. One that runs out of steps may have up to 50 meV left. The size correction (after Kumagai and Oba) uses a static permittivity of 10.2 to 11.7 by axis.", "Only the nearest neighbours are listed, so longer bonds may be left out.", "The remaining notes are on the crystal's structure and ground state.", "A real form can lie above another if it is made at high pressure or temperature. DFT can also misrank two forms, as r²SCAN puts rutile above anatase, and hcp Co above bcc.", "The gap in r²SCAN is typically 20 to 30% too narrow, by our tests."], "caution": "Some of these results are doubtful; see the notes after them.", "values": {"host_band_gap_eV": 5.49, "stable_charges": [1, 0, -1], "transition_levels": [{"charges": "+1/0", "above_valence_band_eV": 3.67, "below_conduction_band_eV": 1.82}, {"charges": "0/-1", "above_valence_band_eV": 3.84, "below_conduction_band_eV": 1.65}]}, "structure": {"cell": {"a": 4.625, "b": 5.735, "c": 12.875}, "sites": [["Ba", "4a", 0.2237, 0.1828, 0.3606], ["Ge", "4a", 0.1742, 0.8074, 0.5762], ["O", "4a", 0.2099, 0.2865, 0.9492], ["O", "4a", 0.2368, 0.1026, 0.5884], ["O", "4a", 0.2443, 0.6156, 0.6757]], "relaxed_in": "r²SCAN", "starting_structure": "a calculated one from the Materials Project"}, "ground_state": {"method": "r²SCAN", "program": "our DFT code", "energy_above_hull_meV_per_atom": 15, "magnetic_order": "none"}, "notes_on_the_results": {"notes": ["VASP then ran HSE06 on three of the defect's structures and on the perfect cell, with the atoms held. Those are the states that were stable in r²SCAN or might become so, and the hybrid hasn't tested any other charge. The valence-band top is the perfect cell's highest level, moved by r²SCAN's step from its k-point to the true top, and the gap of 5.5 eV is HSE06's by our DFT code.", "As the Fermi level rises through the gap, the defect's charge goes from +1 to 0, then −1. (+1/0) lies 3.67 eV above the valence-band top and 1.82 eV below the conduction-band bottom. (0/−1) lies 3.84 eV above the valence-band top and 1.65 eV below the conduction-band bottom.", "Counting from the valence-band top, the study from r²SCAN's energies, in the same gap, has (+1/0) at 3.50 eV; (0/−1) at 3.81 eV.", "At a charge of +1, it has 4 O at 1.86 to 1.96 Å, where Ge had 4 O at 1.72 to 1.81 Å, and lies 0.3 Å off the site. At a charge of 0, with one unpaired electron and 93% of the atoms' spin on two O and one Sb, it has 4 O at 1.97 to 2.01 Å, where Ge had 4 O at 1.72 to 1.81 Å, and lies 0.4 Å off the site. At a charge of −1, it has 4 O at 2.04 to 2.08 Å, where Ge had 4 O at 1.72 to 1.81 Å, and lies 0.5 Å off the site, and one O atom has moved 0.7 Å away from the defect's site.", "At a charge of 0, HSE06 leaves a force of 0.7 eV/Å, net of any in the perfect cell, on an atom, so that state might gain up to some tenths of an eV by relaxing.", "The charge 0 is stable by only 0.08 eV, which is within this method's error, so it may not be stable at all. HSE06 often makes so wide a gap too narrow, by a few tenths of an eV or, in the widest, by over 2 eV, so levels may lie further from one edge or both than is given, and one just inside the true gap may be missed.", "The remaining notes are on the crystal's structure and ground state.", "The crystal lies 15 meV per atom above another structure of this formula, one from OQMD in space group C2/c."]}, "run_times": {"this_property": ["Our DFT code, r²SCAN single point (20 atoms, 24 k-points): 19 s on 4 vCPUs (Intel Xeon 6975P-C).", "Our DFT code, HSE06 single point with band energies (20 atoms, 18 k-points, bands at 2 k-points): 2.7 min on 16 vCPUs (Intel Xeon).", "Our DFT code, r²SCAN single point with band energies (20 atoms, 64 k-points, bands at 4 k-points): 25 s on 4 vCPUs (Intel Xeon 6975P-C).", "Our DFT code, r²SCAN DFPT Γ-point phonons, permittivity and Born charges with their ground state (20 atoms, 24 k-points, further k-points of its own for the field's response): 7.3 min on 4 vCPUs (Intel Xeon Platinum 8259CL).", "pydefect, finite-size charge corrections, 10 runs: 2 to 3 s each on 4 vCPUs (AMD EPYC), summing to 27 s.", "Its runs, timed or not, include those on the perfect crystal, and the semilocal search for the defect's structures."]}}